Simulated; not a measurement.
{"formula": "Pr4N2Te3", "space_group": "Pnma", "property": "surface energy and band edges", "of": {"face": "(0 1 1)", "termination": "Te, with Pr at 0.30 Å beneath it as cut"}, "method": {"name": "r²SCAN+rVV10 on a slab, with HSE06 for the band edges that are marked so", "program": "our DFT code", "known_error": "In our tests on ten faces, ionisation energies were on average 0.4 eV off in HSE06 and 0.8 in r²SCAN, and up to 1.1 and 1.7 too low (MgO), and seven faces' affinities 0.3 and 0.4 eV off on average, and up to 0.9 and 1.2; the surface energy is untested."}, "notes": ["The cut breaks 13.1 Pr–Te (3.12 to 3.54 Å) and 3.3 Pr–N (2.37 Å) bonds per nm², besides 3.3 Pr–Te (4.24 Å) contacts, for the two new faces together.", "The band edges leave out the 4f levels of Pr, which may really lie in the gap and set the ionisation energy or the affinity.", "The slab is bare and stoichiometric. A learned potential (PET-OMat) chose its cut and starting positions, from which r²SCAN+rVV10 relaxed it, with its middle held. A reconstruction may have been missed.", "The values leave out spin–orbit coupling.", "The remaining notes are on the crystal's structure and ground state.", "Pr is calculated as trivalent, with its 4f electrons held in the core, so their moment and levels are left out. Its PAW file is pslibrary's, regenerated with an added f projector that was set by agreement with VASP.", "Without spin–orbit coupling, a narrow gap in r²SCAN+rVV10 of a compound of Sb, Te, Hg or Tl can be too wide as well as too narrow.", "The ground state's values with spin–orbit coupling are our DFT code's without it, plus the changes that VASP finds in r²SCAN, since our DFT code can't add it with our PAW files that hold 4f electrons in the core."], "caution": "The crystal's structure or ground state is in some doubt; see the notes after the results.", "structure": {"cell": {"a": 7.423, "b": 11.815, "c": 11.445}, "sites": [["Pr", "4c", 0.0918, 0.25, 0.1602], ["Pr", "4c", 0.2263, 0.25, 0.5304], ["Pr", "8d", 0.147, 0.0502, 0.8898], ["N", "8d", 0.0534, 0.622, 0.9669], ["Te", "4c", 0.4175, 0.25, 0.7732], ["Te", "8d", 0.0661, 0.5788, 0.6354]], "relaxed_in": "r²SCAN+rVV10", "starting_structure": "a calculated one from the Materials Project", "slab": {"atoms": 108, "thickness_A": 24.7, "surface_cell": {"a": 7.42, "b": 16.45, "gamma": 90.0}}}, "values": {"surface_energy_J_per_m2": 0.88, "ionisation_energy_eV": 4.71, "electron_affinity_eV": 3.73, "ionisation_energy_hse06_eV": 4.89, "electron_affinity_hse06_eV": 3.54, "gap_at_face_eV": 0.97, "tensile_surface_stress_averaged_over_directions_N_per_m": -0.1, "outer_atoms_move_out_from_slab_middle_A": {"Te": 0.03}}, "ground_state": {"method": "r²SCAN+rVV10", "program": "our DFT code", "energy_above_hull_meV_per_atom": 0, "magnetic_order_without_4f_moments": "none"}, "notes_on_the_results": {"notes": ["Another cut of this face gives 0.91 J/m².", "The remaining notes are on the crystal's structure and ground state.", "Learned potentials relaxed some other structures of this formula and put them higher, and DFT didn't calculate them, so one may still be lower."]}, "run_times": {"this_property": ["The learned potential PET-OMat, first guess at the structure, which DFT may not use (36 atoms): 14 s on 4 vCPUs (AMD EPYC).", "The learned potential PET-OMat, screening and relaxations of candidate slabs, 3 runs (at most 128 atoms): from 52 s (1 face) to 7.5 min (14 faces) on 16 vCPUs, summing to 9.3 min.", "Our DFT code, r²SCAN+rVV10 relaxation in a fixed cell, 8 runs (cell with vacuum): from 40 s (36 atoms, 6 k-points, 6 steps) to 7.4 min (108 atoms, 6 k-points, 5 steps) on 16 vCPUs (Intel Xeon), summing to 24 min.", "Our DFT code, r²SCAN+rVV10 single point, 15 runs: from 17 s (72 atoms, 3 k-points, cell with vacuum) to 4.4 min (108 atoms, 8 k-points, cell with vacuum) on 16 vCPUs, summing to 25 min.", "Our DFT code, r²SCAN+rVV10 single point with band energies, 6 runs: from 22 s (36 atoms, 16 k-points, bands at 1 k-point) to 8.0 min (108 atoms, 8 k-points, bands at 14 k-points, cell with vacuum) on 16 vCPUs, summing to 25 min.", "Our DFT code, HSE06 single point with band energies (36 atoms, 4 k-points, bands at 1 k-point): 3.4 min on 32 vCPUs (Intel Xeon).", "Our DFT code, HSE06 single point, 3 runs (72 atoms, cell with vacuum): from 57 min (3 k-points) to 2.4 h (4 k-points) on 32 vCPUs (Intel Xeon), summing to 4.7 h.", "Our DFT code, HSE06 single point (36 atoms, 6 k-points, cell with vacuum): 25 min on 16 vCPUs (AMD EPYC).", "Together these used 180 vCPU-hours.", "These runs were for 4 cuts of its faces together."]}}